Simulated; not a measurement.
{"material": "amorphous SiO₂/largely crystalline HfO₂ with an oxide layer of Sm", "family": "dipole layers between amorphous silica and largely crystalline hafnia", "design": {"dopant": "Sm", "codopant": null, "share": 50}, "added_cations_1e14_per_cm2": {"Sm": 7.26}, "method": "Learned potentials made this structure. NEP89 quenched the two films, and PET-MAD relaxed them, and then, with every mass set to 25 u, melted the middle of the stack at 5000 K, held it at 3200 K for 4.5 ps, cooled it to 1400 K in 9 ps and then to 100 K, and relaxed it. r²SCAN in our DFT code at 500 eV (PAW, Γ point, dipole correction) then relaxed it for up to 12 steps, towards 0.12 eV/Å. Atoms tagged 0 stayed where the potentials put them, and those tagged 2 moved as one body. The undoped stacks' and crystalline oxides' values were calculated beforehand in our DFT code, with the same PAW files. A threshold shift is the vacuum step of a blank, which is the same stack with a layer of HfO₂, less this stack's. The learned potential is poor for open 4f shells, so it melted Y in place of Sm, and only the DFT relaxation tells the two apart. There Sm is trivalent, with its 4f electrons held in the core, so their levels are left out of the gap.", "check_against_measurements": "This method missed its check: for six elements, differences between mean shifts were 0.32 V off, where 0.25 was allowed and predicting no change gives 0.44. That supports a large change's direction, and not its size. The other quantities are unchecked. No measured shift was compared for Sm.", "limits": "There is no silicon channel, gate metal or fixed charge, and the layer was put at the interface by hand. The potentials have no explicit long-range electrostatics. PET-MAD's energies favour large dipoles more than r²SCAN's do, so it probably exaggerates differences between layers. The slab's free faces can set its gap. The melt's height is fixed by an assumed volume for each oxide, which the added thickness mostly repeats.", "note": "This is one small glass. Its step scatters from glass to glass by 0.6 to 1.2 V, depending on the layer, so only the mean of many is a prediction. A state's shares are as our DFT code divides it among the atoms, and another division would give other shares.", "caution": "Some of these results are doubtful; see the notes after them.", "zero_of_the_shifts": "The blank only adds HfO₂ to HfO₂, which should shift nothing, yet its vacuum step lies 0.26 ± 0.05 V from that of the stack with no layer, for an unknown cause. So the zero of these shifts is unsure by about that much, and those from the blank were mostly more negative than the measured ones.", "threshold_shift_of_all_cells_V": {"mean": -0.612, "standard_error": 0.08, "cells": 127, "mean_from_the_stack_with_no_layer": -0.344}, "r2SCAN": {"vacuum_step_hafnia_less_silica_eV": 0.597, "slab_gap_eV": 3.486, "highest_filled_state_shares": {"O": 0.93, "Si": 0.0, "Hf": 0.02, "Sm": 0.06}, "lowest_empty_state_shares": {"O": 0.73, "Si": 0.24, "Hf": 0.0, "Sm": 0.03}, "threshold_shift_V": -1.979, "largest_force_left_eV_per_angstrom": 0.095, "dopants": {"Sm": {"effective_coordination_number": 5.38, "oxygen_bond_angstrom": 2.303, "share_of_its_oxygens_on_Si": 0.24, "share_of_its_oxygens_on_Hf": 0.66}}, "Si_O_Si_bridges": 45, "oxygens_on_one_Si": 6, "O_O_bonds": 0}, "structure_from_the_learned_potentials": {"cell_angstrom": [10.5, 10.5, 30.0], "elements": "O O O O O O O O Si O Si O O O Si O Si O O Si O Si O O Si Si Si O O O Si O O O Si O Si O O O Si O O O O O O O O Si Si Si Si O Si O O O O Si O O Si O Si O Si O O O Si Si Hf O O Hf Hf O O O O Hf O O O O O Hf O Hf O O O O Hf O O Hf O Hf O Hf O O O O O O Hf O O O O Hf Hf Hf O Hf O O Hf O O O Hf O Hf O O O Hf Hf O O Hf O Hf O O O Hf O Hf O Sm O O O O O O O Sm O O Sm O O Sm Sm Sm Sm O Sm", "tags": "00101010110110110010100000011110010101010110100010100010111100111010101121212222121221211112112121121212221122221211212211212212212211211112121111111111111111111111", "positions_angstrom": [[5.346, 7.885, 5.799], [6.791, 5.822, 6.199], [6.658, 8.769, 9.83], [0.037, 2.566, 7.015], [6.898, 4.091, 15.896], [3.437, 4.273, 8.434], [8.68, 5.412, 12.413], [1.665, 0.792, 6.046], [4.297, 7.691, 14.518], [6.505, 0.815, 10.726], [1.586, 2.216, 6.809], [7.261, 5.139, 10.188], [0.444, 9.19, 11.018], [2.336, 8.826, 7.545], [7.316, 10.298, 9.708], [1.717, 3.412, 10.225], [7.77, 0.373, 6.647], [4.191, 5.452, 6.175], [7.317, 3.168, 11.748], [1.474, 7.513, 8.021], [5.065, 2.029, 12.549], [8.383, 5.905, 6.469], [7.542, 0.557, 8.243], [5.347, 9.317, 7.995], [9.937, 8.491, 6.259], [5.214, 8.133, 9.11], [2.143, 9.734, 6.184], [0.357, 3.858, 12.327], [5.12, 9.433, 19.414], [3.488, 8.965, 15.054], [10.011, 10.445, 11.393], [5.153, 6.782, 8.194], [8.458, 3.424, 8.334], [2.426, 2.07, 12.362], [2.932, 2.97, 9.248], [3.793, 10.363, 11.672], [5.375, 6.476, 6.597], [4.845, 8.185, 12.969], [8.534, 5.994, 8.094], [2.439, 8.076, 12.092], [9.028, 3.075, 6.836], [8.898, 0.748, 15.466], [9.843, 4.844, 10.127], [8.937, 9.77, 6.348], [0.386, 6.582, 11.839], [9.098, 7.178, 5.722], [3.725, 9.862, 5.743], [1.899, 6.135, 7.242], [8.773, 10.251, 10.399], [8.52, 4.809, 9.204], [3.87, 8.744, 11.799], [2.922, 4.879, 7.003], [5.168, 9.394, 6.366], [10.449, 7.977, 7.713], [8.43, 0.199, 14.029], [0.84, 8.941, 5.48], [4.206, 8.122, 10.326], [0.205, 1.399, 11.144], [9.628, 10.371, 12.962], [1.138, 2.661, 11.539], [6.382, 10.398, 5.933], [2.355, 1.893, 8.195], [1.204, 7.78, 11.108], [3.967, 2.157, 10.202], [6.6, 1.76, 12.04], [8.192, 1.866, 6.139], [3.795, 1.483, 11.687], [2.261, 3.598, 6.211], [1.608, 7.286, 9.618], [8.988, 4.465, 5.984], [10.138, 5.17, 11.684], [7.26, 4.773, 11.774], [3.952, 2.368, 24.095], [7.191, 0.53, 20.665], [2.663, 4.121, 24.465], [5.315, 7.458, 18.886], [1.286, 4.12, 22.995], [0.164, 9.37, 22.699], [7.944, 5.863, 22.505], [7.938, 9.365, 22.504], [4.083, 2.654, 18.685], [3.948, 9.368, 24.096], [9.249, 3.892, 17.349], [5.417, 5.869, 22.698], [5.102, 7.618, 24.516], [6.642, 2.596, 18.789], [2.69, 9.368, 22.513], [5.361, 4.137, 19.338], [6.726, 5.681, 18.818], [0.226, 4.215, 18.668], [1.457, 2.497, 18.871], [7.908, 7.617, 24.457], [3.966, 0.437, 17.269], [9.543, 9.322, 18.676], [1.285, 7.621, 22.997], [1.498, 4.15, 20.864], [2.657, 0.618, 24.467], [3.276, 9.483, 20.52], [1.475, 7.542, 20.864], [3.954, 5.868, 24.093], [9.193, 1.737, 18.918], [6.537, 4.12, 22.99], [4.124, 0.854, 20.485], [10.349, 7.621, 24.52], [5.104, 4.119, 24.518], [2.66, 7.621, 24.469], [4.048, 4.126, 20.83], [1.512, 5.887, 18.9], [9.197, 9.368, 24.088], [2.694, 5.872, 22.512], [0.166, 2.371, 22.699], [5.413, 9.37, 22.7], [4.035, 7.837, 17.425], [9.199, 2.369, 24.089], [5.325, 0.797, 18.635], [2.642, 9.331, 16.863], [5.1, 0.62, 24.52], [2.79, 2.445, 20.436], [7.907, 0.621, 24.453], [10.347, 0.619, 24.517], [0.41, 7.672, 19.083], [1.324, 4.205, 16.954], [7.91, 4.122, 24.466], [6.724, 7.529, 20.818], [6.53, 0.62, 22.988], [7.941, 2.377, 22.505], [7.885, 9.077, 20.13], [0.169, 5.871, 22.704], [10.351, 4.118, 24.519], [1.57, 0.656, 20.872], [1.284, 0.62, 22.995], [9.198, 5.867, 24.091], [9.522, 6.133, 18.657], [1.368, 0.446, 16.828], [6.533, 7.62, 22.987], [3.837, 3.971, 16.067], [2.816, 5.836, 20.452], [7.205, 8.21, 18.341], [1.217, 7.806, 17.087], [2.692, 2.366, 22.513], [8.209, 5.896, 20.359], [5.414, 2.37, 22.7], [8.021, 2.439, 20.333], [9.25, 4.126, 20.295], [8.242, 9.236, 16.686], [4.121, 5.621, 18.713], [6.202, 5.439, 12.748], [8.524, 7.202, 15.609], [4.019, 7.519, 20.51], [7.404, 1.21, 13.299], [2.019, 9.309, 18.985], [6.898, 0.34, 17.423], [0.489, 0.526, 18.852], [5.742, 7.071, 15.08], [9.274, 7.67, 20.59], [7.951, 2.265, 16.863], [3.425, 6.33, 14.651], [7.627, 9.345, 14.346], [2.655, 5.907, 16.824], [5.184, 4.752, 14.728], [2.634, 2.388, 16.918], [7.461, 7.294, 13.8], [6.758, 4.132, 20.886], [8.062, 5.643, 16.982]]}, "structure_after_r2SCAN": {"cell_angstrom": [10.5, 10.5, 30.0], "elements": "O O O O O O O O Si O Si O O O Si O Si O O Si O Si O O Si Si Si O O O Si O O O Si O Si O O O Si O O O O O O O O Si Si Si Si O Si O O O O Si O O Si O Si O Si O O O Si Si Hf O O Hf Hf O O O O Hf O O O O O Hf O Hf O O O O Hf O O Hf O Hf O Hf O O O O O O Hf O O O O Hf Hf Hf O Hf O O Hf O O O Hf O Hf O O O Hf Hf O O Hf O Hf O O O Hf O Hf O Sm O O O O O O O Sm O O Sm O O Sm Sm Sm Sm O Sm", "tags": "00101010110110110010100000011110010101010110100010100010111100111010101121212222121221211112112121121212221122221211212211212212212211211112121111111111111111111111", "positions_angstrom": [[5.346, 7.885, 5.799], [6.791, 5.822, 6.199], [6.7, 8.689, 9.769], [0.037, 2.566, 7.015], [6.515, 3.656, 15.686], [3.437, 4.273, 8.434], [8.555, 5.226, 12.358], [1.665, 0.792, 6.046], [4.03, 7.233, 14.412], [6.386, 0.651, 10.705], [1.586, 2.216, 6.809], [7.214, 5.081, 10.104], [0.442, 9.211, 10.868], [2.336, 8.826, 7.545], [7.302, 10.244, 9.682], [1.719, 3.412, 10.22], [7.77, 0.373, 6.647], [4.191, 5.452, 6.175], [7.32, 2.98, 11.532], [1.474, 7.513, 8.021], [5.06, 1.974, 12.537], [8.383, 5.905, 6.469], [7.542, 0.557, 8.243], [5.347, 9.317, 7.995], [9.937, 8.491, 6.259], [5.214, 8.133, 9.11], [2.143, 9.734, 6.184], [0.36, 3.874, 12.324], [4.896, 8.783, 19.359], [3.145, 8.441, 14.967], [10.015, 10.439, 11.347], [5.153, 6.782, 8.194], [8.458, 3.424, 8.334], [2.425, 2.066, 12.346], [2.932, 2.97, 9.248], [3.747, 10.306, 11.748], [5.375, 6.476, 6.597], [4.706, 7.953, 12.949], [8.534, 5.994, 8.094], [2.344, 8.027, 12.043], [9.028, 3.075, 6.836], [8.76, 0.358, 15.398], [9.833, 4.823, 10.122], [8.937, 9.77, 6.348], [0.203, 6.619, 11.801], [9.098, 7.178, 5.722], [3.725, 9.862, 5.743], [1.899, 6.135, 7.242], [8.747, 10.288, 10.379], [8.52, 4.809, 9.204], [3.796, 8.669, 11.82], [2.922, 4.879, 7.003], [5.168, 9.394, 6.366], [10.449, 7.977, 7.713], [8.369, -0.042, 13.906], [0.84, 8.941, 5.48], [4.195, 8.16, 10.311], [0.196, 1.409, 11.135], [9.652, 10.282, 12.9], [1.129, 2.669, 11.536], [6.382, 10.398, 5.933], [2.355, 1.893, 8.195], [1.107, 7.76, 11.07], [3.948, 2.115, 10.196], [6.585, 1.626, 11.986], [8.192, 1.866, 6.139], [3.772, 1.425, 11.678], [2.261, 3.598, 6.211], [1.576, 7.231, 9.605], [8.988, 4.465, 5.984], [10.059, 5.144, 11.695], [7.173, 4.573, 11.645], [3.65, 1.702, 24.002], [6.938, -0.117, 20.518], [2.362, 3.455, 24.372], [4.985, 6.812, 18.782], [0.985, 3.454, 22.902], [-0.137, 8.704, 22.606], [7.643, 5.197, 22.412], [7.637, 8.699, 22.411], [3.784, 2.021, 18.563], [3.647, 8.702, 24.003], [8.866, 3.442, 17.172], [5.116, 5.203, 22.604], [4.801, 6.952, 24.423], [6.307, 1.963, 18.714], [2.389, 8.702, 22.42], [5.032, 3.505, 19.256], [6.371, 5.05, 18.742], [-0.158, 3.594, 18.517], [1.165, 1.93, 18.773], [7.607, 6.951, 24.364], [3.603, -0.256, 17.268], [9.186, 8.696, 18.663], [0.984, 6.955, 22.904], [1.205, 3.5, 20.791], [2.356, -0.048, 24.374], [3.001, 8.851, 20.444], [1.142, 6.851, 20.778], [3.653, 5.202, 24.0], [8.875, 1.254, 18.737], [6.236, 3.454, 22.897], [3.847, 0.223, 20.39], [10.048, 6.955, 24.427], [4.803, 3.453, 24.425], [2.359, 6.955, 24.375], [3.741, 3.482, 20.742], [1.166, 5.234, 18.785], [8.896, 8.702, 23.995], [2.393, 5.206, 22.419], [-0.135, 1.704, 22.606], [5.112, 8.704, 22.607], [3.71, 7.211, 17.314], [8.898, 1.703, 23.996], [5.023, 0.154, 18.554], [2.28, 8.692, 16.804], [4.799, -0.047, 24.427], [2.492, 1.816, 20.342], [7.606, -0.045, 24.36], [10.046, -0.047, 24.424], [0.071, 7.019, 19.036], [0.926, 3.56, 16.797], [7.609, 3.455, 24.373], [6.396, 6.85, 20.711], [6.229, -0.046, 22.895], [7.639, 1.711, 22.412], [7.525, 8.408, 20.034], [-0.132, 5.205, 22.611], [10.05, 3.452, 24.426], [1.309, 0.011, 20.786], [0.982, -0.046, 22.902], [8.897, 5.201, 23.998], [9.182, 5.525, 18.583], [0.996, -0.237, 16.716], [6.232, 6.954, 22.894], [3.448, 3.392, 15.781], [2.474, 5.18, 20.351], [6.9, 7.54, 18.168], [0.827, 7.207, 16.998], [2.391, 1.7, 22.42], [7.88, 5.248, 20.282], [5.113, 1.704, 22.606], [7.703, 1.822, 20.228], [8.936, 3.497, 20.193], [8.069, 8.787, 16.596], [3.775, 4.969, 18.602], [5.988, 5.153, 12.49], [8.268, 6.853, 15.398], [3.688, 6.876, 20.391], [7.419, 1.109, 13.233], [1.728, 8.631, 18.92], [6.518, -0.233, 17.237], [0.158, -0.079, 18.804], [5.456, 6.626, 14.986], [8.938, 7.021, 20.518], [7.531, 1.818, 16.681], [3.175, 5.861, 14.33], [7.506, 9.124, 13.978], [2.3, 5.295, 16.652], [4.826, 4.164, 14.38], [2.309, 1.742, 16.754], [7.135, 7.027, 13.597], [6.452, 3.481, 20.788], [7.662, 5.272, 16.827]]}, "notes_on_the_results": {"known_limit": "Where our DFT code holds a lanthanide's 4f shell in the core, it uses pslibrary's PAW files with an added f projector. That projector was set by agreement with VASP, so a repeat in VASP isn't wholly independent. "}, "run_times": ["melt and quench of 2 cells with the learned potential PET-MAD, 64 runs (164 atoms): 2,172 to 5,386 s each on 4 vCPUs (AMD EPYC, Intel Xeon).", "r²SCAN relaxation in our DFT code, 128 runs (164 atoms): 154 to 1,190 s each on 16 vCPUs (AMD EPYC, Intel Xeon).", "HSE06 single point in our DFT code, 4 runs (164 atoms): 457 to 624 s each on 16 vCPUs (AMD EPYC)."]}